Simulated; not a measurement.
{"formula": "ScTe", "space_group": "P4/nmm", "property": "orbital make-up of the electronic states", "method": {"name": "r²SCAN+rVV10, with Löwdin's projections of the states", "program": "our DFT code", "known_error": "In our tests on 61 crystals, our DFT code and VASP agreed within 0.05 eV on a centre and 1 point on a share nine times in ten, but another choice of orbitals often changes a share by 10 to 60% of itself, and typically moves a centre by 0.1 eV, or by 0.3 for an early metal's d and 0.7 for a metal's p."}, "notes": ["Our DFT code projects the states on free atoms' orbitals, made orthogonal by Löwdin's method, and our own script averages over energy, so counts and shares are approximate.", "A shell's centre is the mean energy of the middle 80% of its filled states, over all its element's atoms, and its marks are the means around their 10% and 90% points. Its count includes its share of the bonds, so a formally empty shell has one too.", "Energies are from the Fermi level, and states are counted down to −17 eV. A shell may have gaps between its marks, so its centre is a mean and needn't be a level. Weight in a distant band can pull a mark far out, and the centre too.", "Densities of states are of both spins, and are converged to about 5%, except beside narrow peaks and in dips. Those at the Fermi level are averaged over about 0.1 eV, so beside a steep edge they take in its tail.", "The rest of the states lies in shells that aren't named, such as most elements' outer s, or in no orbital, as between the atoms. Most metals' empty p shells aren't projected on, so their neighbours' counts and shares take in part of that weight.", "The d shell of Sc is wide enough to take in part of the neighbours' states, so its weight in the filled states and at the Fermi level can be too high.", "These states are calculated without spin–orbit coupling, which would split Te 5p."], "caution": "The crystal's structure or ground state is in some doubt; see the notes after the results.", "structure": {"origin_choice": 2, "cell": {"a": 4.019, "c": 6.209}, "sites": [["Sc", "2c", 0.25, 0.25, 0.18], ["Te", "2c", 0.25, 0.25, 0.7119]], "relaxed_in": "r²SCAN+rVV10", "starting_structure": "a calculated one from the Alexandria database"}, "values": {"filled_shells": {"Sc 3d": {"electrons_per_atom": 2.0, "centre_eV": -2.45, "lower_mark_eV": -7.1, "upper_mark_eV": -0.2}, "Te 5s": {"electrons_per_atom": 1.7, "centre_eV": -12.52, "lower_mark_eV": -13.2, "upper_mark_eV": -11.2}, "Te 5p": {"electrons_per_atom": 4.6, "centre_eV": -4.2, "lower_mark_eV": -5.8, "upper_mark_eV": -2.8}}, "states_at_the_fermi_level_per_eV_per_atom": 0.61, "mean_states_per_eV_per_atom_in_ranges_from_the_fermi_level": {"−1.5 to 0 eV": 0.33, "−0.3 to 0 eV": 0.6, "0 to 0.3 eV": 0.61, "0 to 1.5 eV": 1.24}, "shares_at_the_fermi_level_percent": {"Sc 3d": 83, "Te 5p": 8, "Te 5s": 1, "the rest": 8}, "states_at_the_fermi_level_per_eV_per_atom_of_its_element": {"Sc 3d": 1.02, "Te 5s": 0.007, "Te 5p": 0.098}}, "ground_state": {"method": "r²SCAN+rVV10", "program": "our DFT code", "energy_above_hull_meV_per_atom": 59, "magnetic_order": "none"}, "notes_on_the_results": {"notes": ["Within 1.5 eV of the Fermi level the density of states, per eV and atom and averaged over about 0.1 eV, is highest (2.51) at the upper end of that range. Unaveraged, it is under 0.002, as in a gap or a very light band, from about −1.92 to −1.37 eV.", "The remaining notes are on the crystal's structure and ground state.", "The crystal lies 59 meV per atom above another structure of this formula, one from the Materials Project in space group P6_3/mmc."]}, "run_times": {"this_property": ["Our DFT code, r²SCAN+rVV10 single point with density of states (4 atoms, 486 k-points, 2,816-point k-mesh for the density of states): 22 s on 4 vCPUs (AMD EPYC)."]}}